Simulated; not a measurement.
{"formula": "K2NpSbTe4", "space_group": "P2/m", "property": "magnetic ground state among collinear orders", "method": {"name": "r²SCAN+rVV10", "program": "dft", "known_error": "On compounds of Ce, Yb and the actinides in our tests, it told rightly whether a magnet has a net moment or is an antiferromagnet in 29 of 41, and gave moments to 30 of 43 that have no magnetic order."}, "notes": ["The moments are spins alone, and a site's is that within a sphere whose radius is about 0.4 of its atom's shortest bond.", "A label such as Te1 counts that element's sites, in the structure's order.", "The values with spin–orbit coupling rest on a further run, with no atom moved and the spins started along c. All the others leave it out. A small change in an actinide's spin doesn't show that the coupling matters little.", "A partly filled 5f shell has several states in r²SCAN, and a calculation can end in one that is up to 0.1 eV per atom above the lowest, with another gap and another ranking of the magnetic orders.", "The moments on neptunium are the spins alone, without the orbital moment, which opposes the spin and is usually as large or larger. The real moments on neptunium, and their order, may be quite different, or they may vanish.", "The ground state's two gaps alone don't show whether spin–orbit coupling has inverted the bands.", "With moments on an open 5f shell, the gap in r²SCAN+rVV10 was typically one to two thirds of HSE06's in our tests, both without spin–orbit coupling, which may narrow them.", "With spin–orbit coupling a gap in r²SCAN+rVV10 is usually too narrow, unless the bands are inverted, so it needn't be nearer the real one than the gap without."], "caution": "Some of these results are doubtful; see the notes after them.", "values": {"magnetic_order": "antiferromagnetic", "kind_of_order_is_decided_in_this_method": false, "net_moment_μB_per_formula_unit": 0.0, "site_moments_μB": {"Np": [3.84, -3.84], "Te1": [0.03, -0.03]}, "with_spin_orbit": {"sizes_of_spin_moments_μB": {"Np": 3.7}}, "without_it_on_the_same_k_points": {"sizes_of_spin_moments_μB": {"Np": 3.84}}, "list_of_orders_from_another_structure_or_filling": [{"order": "the ground state's order (spins opposed in none of the Np–Np pairs at 4.54 Å, all at 7.88 Å and none at 8.48 Å)", "energy_meV_per_magnetic_atom": -199}, {"order": "spins opposed in none of the Np–Np pairs at 4.54 Å, all at 7.88 Å and all at 8.48 Å", "energy_meV_per_magnetic_atom": -199}, {"order": "spins opposed in all of the Np–Np pairs at 4.54 Å, none at 7.88 Å and none at 8.48 Å", "energy_meV_per_magnetic_atom": -192}, {"order": "spins opposed in all of the Np–Np pairs at 4.54 Å, none at 7.88 Å and all at 8.48 Å", "energy_meV_per_magnetic_atom": -192}, {"order": "parallel spins", "energy_meV_per_magnetic_atom": 0}]}, "structure": {"cell": {"a": 7.863, "b": 4.516, "c": 8.521, "beta": 107.72}, "sites": [["K", "1a", 0, 0, 0], ["K", "1e", 0.5, 0.5, 0], ["Np", "1f", 0, 0.5, 0.5], ["Sb", "1g", 0.5, 0, 0.5], ["Te", "2m", 0.2439, 0, 0.7153], ["Te", "2n", 0.2681, 0.5, 0.2889]], "relaxed_in": "r²SCAN+rVV10", "starting_structure": "a calculated one from the Alexandria database"}, "ground_state": {"method": "r²SCAN+rVV10", "program": "dft", "energy_above_hull_meV_per_atom": 10}, "notes_on_the_results": {"notes": ["By their coarse meshes of k-points, the list's energies can be several meV off.", "The runs in the list of orders had another structure, spin state or filling of the orbitals than the ground state, so their energies don't measure the coupling of its spins.", "Spins are parallel out to 4.52 Å, and opposed in all of the Np–Np pairs at 7.86 Å and in none at 8.52 Å. The spins form alternating (100) layers, 7.5 Å apart.", "This is the lowest state found from eight collinear starts. The list's distances and energies, per Np, are from rougher runs with fewer k-points, on the structure relaxed from parallel spins. With the two compared states relaxed and with the full k-points, this state lies 201 meV per Np below parallel spins. The list leaves out further states, from −190 up.", "Its orders lie further apart than couplings of spins could put them, mostly by their fillings of the 5f orbitals, so the order is in doubt."]}}